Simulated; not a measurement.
{"formula": "K4LiPa3Te8", "space_group": "R-3m", "property": "magnetic ground state among collinear orders", "method": {"name": "r²SCAN+rVV10", "program": "dft", "known_error": "On compounds of Ce, Yb and the actinides in our tests, it told rightly whether a magnet has a net moment or is an antiferromagnet in 29 of 41, and gave moments to 30 of 43 that have no magnetic order. Its competing phases and elements may have used any of our builds. Put on one zero, their energies agreed within 0.13 meV per atom in nine of ten, but about one magnetic run in fifty ended in another state."}, "notes": ["The moments are spins alone, and a site's is that within a sphere whose radius is about 0.4 of its atom's shortest bond.", "A label such as Te1 counts that element's sites, in the structure's order.", "The values with spin–orbit coupling rest on a further run, with no atom moved and the spins started along c. All the others leave it out.", "The polarisation is averaged over about 0.1 eV.", "Few compounds of Pa have been made, so a missing competing phase is likelier than usual.", "A partly filled 5f shell has several states in r²SCAN, and a calculation can end in one that is up to 0.1 eV per atom above the lowest, with another gap and another ranking of the magnetic orders. In our tests, r²SCAN's volumes for metals with moments on uranium, plutonium or americium ran from 6% too small to 15% too large.", "r²SCAN+rVV10 can give a metal moments that are too large, or that the real one lacks, and can choose the wrong order."], "caution": "Some of these results are doubtful; see the notes after them.", "values": {"magnetic_order": "ferromagnetic", "kind_of_order_is_decided_in_this_method": false, "net_moment_μB_per_formula_unit": 4.0, "magnetisation_T": 0.082, "site_moments_μB": {"Pa": 1.22, "Te1": -0.04, "Te2": -0.04}, "spin_polarisation_at_fermi_level_percent": 100, "whole_band_gap_of_the_insulating_spin_eV": 2.04, "with_spin_orbit": {"sizes_of_spin_moments_μB": {"Pa": 1.12}, "net_spin_moment_μB_per_formula_unit": 3.75}, "without_it_on_the_same_k_points": {"sizes_of_spin_moments_μB": {"Pa": 1.22}, "net_spin_moment_μB_per_formula_unit": 4.0}, "list_of_orders": [{"order": "parallel spins", "energy_meV_per_magnetic_atom": 0}, {"order": "spins opposed in none of the Pa–Pa pairs at 4.48 Å and all at 8.54 Å", "energy_meV_per_magnetic_atom": 0.9}, {"order": "spins opposed in 2/3 of the Pa–Pa pairs at 4.48 Å and 1/3 at 8.54 Å", "energy_meV_per_magnetic_atom": 17.7}, {"order": "spins opposed in 1/3 of the Pa–Pa pairs at 4.48 Å and 1/3 at 8.54 Å", "energy_meV_per_magnetic_atom": 41}]}, "structure": {"cell": {"a": 8.961, "c": 24.422}, "sites": [["K", "3a", 0, 0, 0], ["K", "9e", 0.5, 0, 0], ["Li", "3b", 0, 0, 0.5], ["Pa", "9d", 0.5, 0, 0.5], ["Te", "6c", 0, 0, 0.2394], ["Te", "18h", 0.1659, 0.8341, 0.0963]], "relaxed_in": "r²SCAN+rVV10", "starting_structure": "a calculated one from the Alexandria database"}, "ground_state": {"method": "r²SCAN+rVV10", "program": "dft", "energy_above_hull_meV_per_atom": 24}, "notes_on_the_results": {"notes": ["By their coarse meshes of k-points, the list's energies can be several meV off.", "The moments on protactinium are the spins alone, without the orbital moment, which opposes the spin and is usually as large or larger. The real moments on protactinium, and their order, may be quite different, and in many such metals they vanish.", "The magnetic order is undecided, since the lowest states are too close to rank with confidence. One of them has opposed spins and no net moment, and the values are for another.", "This is the lowest state found from seven collinear starts. The list's distances and energies, per Pa, are from rougher runs with fewer k-points, on the structure relaxed from parallel spins. With the full k-points, and relaxed only where that promised a gain, the best other state lies 0.3 meV per Pa higher. The list leaves out further states, from +41 up.", "It is a half-metal, with its gap in the minority spin. DFT can miss strong correlation in the 5f bands of protactinium, so the real states at the Fermi level may be quite different.", "Spin–orbit coupling takes the ground state's density of states at the Fermi level from 0.45 to 0.57 per eV per atom."]}}